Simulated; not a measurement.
{"formula": "K3Na2SnP3", "space_group": "Cmce", "property": "band gap under pressure", "method": {"name": "r²SCAN+rVV10, from cells of slightly less and more volume with the shape and atoms relaxed, at 0 K", "program": "dft", "known_error": "In our tests of r²SCAN on nine mostly stiff crystals without moments, the gap's dE/d ln V was on average 1.0 eV from the measured one and its dE/dP 7 meV per GPa, though a soft crystal's error per GPa can be many times that."}, "notes": ["The slopes leave out spin–orbit coupling, which can change them.", "The remaining notes are on the crystal's structure and ground state.", "The gap in r²SCAN+rVV10 is typically 20 to 30% too narrow, by our tests."], "values": {"gap_slope_with_pressure_meV_per_GPa": 134, "gap_slope_with_log_volume_eV": -3.47, "least_direct_gap_slope_with_log_volume_eV": -2.85, "hydrostatic_bulk_modulus_GPa": 25.9}, "structure": {"cell": {"a": 19.827, "b": 6.617, "c": 14.904}, "sites": [["K", "8f", 0, 0.2359, 0.1802], ["K", "16g", 0.1673, 0.228, 0.8239], ["Na", "8d", 0.0808, 0, 0], ["Na", "8d", 0.2446, 0, 0], ["Sn", "8d", 0.4114, 0, 0], ["P", "8f", 0, 0.2043, 0.407], ["P", "16g", 0.1583, 0.2205, 0.604]], "relaxed_in": "r²SCAN+rVV10", "starting_structure": "a calculated one from the Materials Project"}, "ground_state": {"method": "r²SCAN+rVV10", "program": "dft", "energy_above_hull_meV_per_atom": 0, "band_gap_eV": 1.46, "band_gap_with_spin_orbit_eV": 1.46, "magnetic_order": "none"}, "notes_on_the_results": {"notes": ["With 2% less and more volume (steps of 0.02 in ln V), and the shape and atoms relaxed, the pressure changes by +0.54 and −0.49 GPa, which is a bulk modulus of 25.9 GPa. Each 1% of volume changes a by 0.33%, b by 0.37% and c by 0.30%.", "The r²SCAN+rVV10 gap changes by +70 meV when squeezed and by −69 meV when stretched, so dE/d ln V is −3.47 eV and dE/dP is 133.9 meV per GPa.", "The least direct gap changes by +57 meV when squeezed and by −57 meV when stretched, so its dE/d ln V is −2.85 eV and its dE/dP is 109.9 meV per GPa."]}, "run_times": {"this_property": ["r²SCAN+rVV10 relaxation in a fixed cell, 6 runs (36 atoms, 48 k-points): from 28 s (1 step) to 1.9 min (5 steps) on 16 vCPUs (Intel Xeon), summing to 6.5 min.", "r²SCAN+rVV10 single point with band energies, 3 runs (36 atoms, 12 k-points): from 12 s (bands at 22 k-points) to 29 s (bands at 16 k-points) on 16 vCPUs, summing to 60 s.", "Together these used 2.0 vCPU-hours."]}}